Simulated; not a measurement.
{"formula": "BN", "space_group": "P6_3/mmc", "property": "point defect", "of": {"defect": "P on N's site"}, "method": {"name": "r²SCAN+rVV10 supercell at one k-point, searched from several starting structures in PBEsol, corrected for its size, and set against HSE06's band edges", "program": "VASP 6.6.1, with our DFT code for the band edges and the permittivity, and pydefect 0.10.1 for the correction"}, "notes": ["Charges from +2 to −2 were calculated, in a supercell of 96 atoms whose images lie 10.0 Å apart. There, at one mean-value k-point, away from Γ, VASP relaxed 15 defect structures with PBEsol, and then, with r²SCAN+rVV10, the best at each charge that the defect held. A relaxation stops, often at its first step in the second functional, once it is predicted to gain under 4 meV more in the first or 8 meV in the second, and that gain is counted. One that runs out of steps may have up to 50 meV left. The size correction (after Kumagai and Oba) uses a static permittivity of 3.0 to 6.3 by axis.", "An electron that might trap itself beside it wasn't sought. Only the nearest neighbours are listed, so longer bonds may be left out.", "The remaining notes are on the crystal's structure and ground state.", "A crystal with this formula and space group has been made, but this one began from another, predicted structure, and needn't have the same arrangement of atoms.", "The gap in r²SCAN+rVV10 is typically 20 to 30% too narrow, by our tests."], "caution": "Some of these results are doubtful; see the notes after them.", "values": {"stable_charges": null, "transition_levels": null, "formation_energy_with_fermi_level_at_valence_band_top_eV": null, "formation_energy_with_fermi_level_in_mid_gap_eV": null}, "structure": {"cell": {"a": 2.5, "c": 6.587}, "sites": [["B", "2b", 0, 0, 0.25], ["N", "2c", "1/3", "2/3", 0.25]], "relaxed_in": "r²SCAN+rVV10", "starting_structure": "a calculated one from the Alexandria database"}, "ground_state": {"method": "r²SCAN+rVV10", "program": "our DFT code", "energy_above_hull_meV_per_atom": 0, "magnetic_order": "none"}, "notes_on_the_results": {"notes": ["The perfect crystal gains by a distortion that a defect or a carrier set off in another calculation, so it is probably unstable at 0 K, and these numbers are for the undistorted form.", "The band edges are HSE06's, by our DFT code, 4.9 eV apart. Aligned by the mean electrostatic potential, HSE06's valence-band top lies 0.53 eV below r²SCAN+rVV10's, and its conduction-band bottom 0.19 eV above r²SCAN+rVV10's, whose gap is 4.16 eV with the supercell's settings. Unless it is said below, a deep level stays put while those edges move, so its depth changes by that edge's shift.", "The defect's levels aren't settled, since at a charge of +2 the whole cell rearranged. Started from the same rearrangement, the perfect supercell gains nothing that matters in PBEsol, so the rearrangement is the defect's own, and reaches too far for this cell.", "The study goes on without counting those runs of the defect, so none of the numbers below is settled. As the Fermi level rises through the gap, the defect's charge goes from +1 to 0. (+1/0) lies 0.72 eV above the valence-band top and 4.15 eV below the conduction-band bottom: its hole traps itself on a single P (one with 3 B neighbours). That comes from the closed shell's own orbital, counted from the band edge, which avoids the self-interaction that spreads such a carrier. This level moves with that edge, so HSE06's shift is no part of its depth. In our tests a carrier that spreads this far over its neighbours came out 0.2 to 0.3 eV too deep in a cell of the usual size.", "At a charge of 0, it has 3 B at 1.81 Å, where N had 3 B at 1.44 Å, and lies 1.0 Å off the site. At a charge of +1 the defect has the trapped hole. 44% of its orbital is on one P. The P's 3 bonds to B, of 1.81 Å, lengthen by 0.02 Å.", "Formation energy, not settled: 3.60 eV with the Fermi level in mid-gap (2.88 eV at the valence-band top and 3.60 eV at the conduction-band bottom), under the conditions of growth that favour the defect most, with chemical potentials, counted from the elements at 0 K, of 0.00 eV for P and −1.83 eV for N, in equilibrium with solid BP from the Materials Project.", "At a charge of +1 the defect can capture an electron from the conduction-band bottom, which frees 4.15 eV. Its luminescence isn't settled, since its levels aren't, so these numbers are only for information. The atoms then move, by 2.2 amu^½ Å in mass-weighted distance, and give 0.52 eV to phonons, so the emission peaks at 3.63 eV. Of that relaxation, 0.12 eV is the correction for the cell's size, mostly for the ions' polarisation beyond it. The motion and its forces are only those within the cell. By the forces that set off that motion, the phonons' mean energy is 105 meV, and so the Huang–Rhys factor is 4.9. That makes the band 0.55 eV wide at half its height in the cold, and 0.56 eV at 300 K. The two states' parabolas cross 6.4 eV up, which is the classical barrier to capture without light. Any error in HSE06's gap passes into these energies.", "At a charge of +2 at least one starting structure didn't settle, or rearranged the whole cell, and is left out.", "These further numbers aren't settled. A state at a charge of +2 isn't counted, since the whole cell rearranged. If it is counted, then by r²SCAN+rVV10's own states, at +2, +1 and 0, without the trapped one, (+2/+1) lies 0.05 eV above the valence-band top."], "on_the_method": {"known_error": "This sort of defect wasn't checked systematically, but donors' levels deeper than 0.1 eV were 0.4 eV from measured ones on average, and anion vacancies' 0.6 eV; formation energies were 0.5 eV off for Schottky and Frenkel pairs, nearly all in halides, and a like calculation of neutral oxygen vacancies was 0.8 eV off."}}, "run_times": {"this_property": ["Our DFT code, r²SCAN single point, 2 runs (4 atoms): 3 s (324 k-points) and 4 s (1,350 k-points) on 4 vCPUs (AMD EPYC).", "Our DFT code, r²SCAN single point with band energies, 4 runs (4 atoms, 324 k-points): from 3 s (bands at 15 k-points) to 5 s (bands at 158 k-points) on 4 vCPUs (AMD EPYC), summing to 15 s.", "Our DFT code, HSE06 single point with band energies (4 atoms, 192 k-points, bands at 5 k-points): 9 s on 16 vCPUs (AMD EPYC).", "Our DFT code, r²SCAN single point with band energies (4 atoms, 720 k-points, bands at 4 k-points): 4 s on 4 vCPUs (AMD EPYC).", "Our DFT code, r²SCAN DFPT Γ-point phonons, permittivity and Born charges with their ground state (4 atoms, 324 k-points, further k-points of its own for the field's response): 11 s on 4 vCPUs (AMD EPYC).", "pydefect, finite-size charge corrections, 19 runs: 2 to 11 s each on 4 vCPUs (AMD EPYC), summing to 76 s.", "Its runs, timed or not, include those on the perfect crystal, and any on an element, but not those behind its hull of competing phases."]}}